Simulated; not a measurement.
{"formula": "Mg2PdSn2", "space_group": "C2/m", "property": "relaxed structure and formation energy", "method": {"name": "r²SCAN", "program": "dft", "known_error": "On alloys and other crystals with few anions or none in our tests, it missed measured formation enthalpies by 0.05 eV per atom and volumes by 1.5% on average. Its competing phases and elements may have used any of our builds. Put on one zero, their energies agreed within 0.13 meV per atom in nine of ten, but about one magnetic run in fifty ended in another state."}, "notes": ["DFT took every step of the relaxation. No distortion of lower symmetry was looked for, except any that an order of spins or orbitals brings, so the crystal may be unstable against one.", "The values with spin–orbit coupling rest on a further run, with no atom moved. All the others leave it out.", "The hull is built from a list of measured and predicted phases of these elements, in the same method. Most of those were relaxed by a learned potential and then loosely by DFT, which in a few left the potential's cell as it was.", "In our tests the cohesive energies of 22 transition metals missed by 0.4 eV per atom on average, and a compound carries its elements' errors in proportion.", "The states at the Fermi level are averaged over about 0.1 eV.", "A label such as Mg1 counts that element's sites, in the structure's order.", "The formation energy is relative to hcp Mg, fcc Pd (ferromagnetic in r²SCAN, unlike the real metal; the moments lower that metal by about 10 meV per Pd atom) and grey Sn.", "r²SCAN puts grey tin, the reference for Sn, about 0.1 eV per atom too far below white tin, the metal (against the real difference in Mehl et al., arXiv:2010.07168). So a metal's formation energy can be about 0.1 eV too high for each Sn atom, as our fit to measured intermetallics also finds, with a wide scatter. That changes its energy above the hull only where elemental Sn is a competing phase."], "caution": "Some of these results are doubtful; see the notes after them.", "values": {"formation_energy_eV_per_atom": -0.377, "energy_above_hull_meV_per_atom": 31, "cohesive_energy_eV_per_atom": 3.19, "band_gap_eV": 0.0, "states_at_fermi_level_per_eV_per_atom": 0.27, "unenhanced_sommerfeld_coefficient_mJ_per_K2_per_mol_of_atoms": 0.63, "density_g_per_cm3": 5.94, "volume_Å3_per_atom": 21.95, "magnetic_order": "none", "formation_energy_with_spin_orbit_eV_per_atom": -0.376, "band_gap_with_spin_orbit_eV": 0.0, "states_at_fermi_level_with_spin_orbit_per_eV_per_atom": 0.26, "dimensions_of_bonding": 3, "is_polar": false, "nearest_neighbours_Å": {"Pd–Sn": 2.7, "Mg–Pd": 2.75}, "neighbours": {"Mg1": "3 Pd (1 at 2.83 and 2 at 2.99 Å), 7 Sn (2 at 3.18, 2 at 3.29 and 3 at 3.34 Å) and 3 Mg (1 at 3.29 and 2 at 3.37 Å)", "Mg2": "2 Pd at 2.75 Å, 5 Sn at 2.88 to 3.16 Å and 4 Mg (1 at 3.29, 2 at 3.37 and 1 at 3.57 Å)", "Pd": "4 Sn (1 at 2.70, 2 at 2.73 and 1 at 2.79 Å) and 5 Mg (2 at 2.75, 1 at 2.83 and 2 at 2.99 Å)", "Sn1": "1 Pd at 2.70 Å, 6 Mg at 2.88 to 3.18 Å and 2 Sn at 2.96 Å", "Sn2": "3 Pd (2 at 2.73 and 1 at 2.79 Å), 3 Sn (1 at 2.95 and 2 at 3.15 Å) and 6 Mg (1 at 3.16, 2 at 3.29 and 3 at 3.34 Å)"}, "lowest_mixture_of_other_formulas": [{"formula": "MgPdSn", "space_group": "F-43m", "share_of_atoms": 0.6, "formation_energy_eV_per_atom": -0.55, "structure_is_from": "OQMD"}, {"formula": "Mg2Sn", "space_group": "Fm-3m", "share_of_atoms": 0.3, "formation_energy_eV_per_atom": -0.26, "structure_is_from": "the Materials Project"}, {"formula": "Sn", "share_of_atoms": 0.1}], "energy_above_that_mixture_meV_per_atom": 31}, "structure": {"cell": {"a": 9.928, "b": 4.199, "c": 10.651, "beta": 98.69}, "sites": [["Mg", "4i", 0.0918, 0, 0.1909], ["Mg", "4i", 0.4059, 0, 0.3432], ["Pd", "4i", 0.1938, 0, 0.8105], ["Sn", "4i", 0.3019, 0, 0.593], ["Sn", "4i", 0.3659, 0, 0.0435]], "relaxed_in": "r²SCAN", "before_relaxation": {"source": "a calculated one from the Alexandria database", "space_group": "P-1", "cell": {"a": 4.016, "b": 5.419, "c": 11.165, "alpha": 90.99, "beta": 99.48, "gamma": 111.4}, "sites": [["Mg", "2i", 0.027, 0.2225, 0.3547], ["Mg", "2i", 0.3386, 0.3581, 0.8081], ["Pd", "2i", 0.369, 0.0611, 0.19], ["Sn", "2i", 0.1167, 0.771, 0.956], ["Sn", "2i", 0.3366, 0.7914, 0.4005]]}}, "notes_on_the_results": {"notes": ["The crystal's relaxation began in space group P-1 with 10 atoms in the primitive cell, and ended within 0.03 Å of the higher symmetry of space group C2/m.", "Started from a learned potential's guess instead, DFT relaxes the crystal into another form, which isn't clearly lower.", "Another structure of this formula, one built by analogy with a form of Li₂PdSn₂, in space group I4_1/amd, lies 11 meV per atom below the crystal. That structure has a formation energy of −0.388 eV per atom and 21.4 Å³ per atom, and is listed with 10 atoms in its primitive cell. On its own mesh of k-points, that structure's gap is zero in r²SCAN.", "No lower state came from starting with parallel or opposed spins."]}, "run_times": {"relaxation_and_ground_state": ["The learned potential PET-MAD, first guess at the structure, which DFT may not use (10 atoms): 11 s on 4 vCPUs (Intel Xeon).", "r²SCAN single point, 2 runs (10 atoms, spin-polarised): 18 s (50 k-points) and 18 s (48 k-points) on 4 vCPUs (Intel Xeon).", "r²SCAN single point, 11 runs (light settings): from 10 s (10 atoms, 168 k-points) to 46 s (20 atoms, 96 k-points, spin-polarised) on 16 vCPUs (Intel Xeon), summing to 4.0 min.", "r²SCAN relaxation, 6 runs (10 atoms): from 11 s (80 k-points, 4 steps) to 95 s (189 k-points, 9 steps) on 16 vCPUs (Intel Xeon), summing to 4.9 min.", "r²SCAN single point with band energies (10 atoms, 224 k-points, bands at 514 k-points): 15 s on 16 vCPUs (AMD EPYC).", "r²SCAN single point with density of states (10 atoms, 112 k-points, 896-point k-mesh for the density of states): 34 s on 16 vCPUs (Intel Xeon).", "r²SCAN+SOC single point with density of states (10 atoms, 112 k-points, 896-point k-mesh for the density of states): 1.9 min on 16 vCPUs (Intel Xeon).", "Together these used 3.1 vCPU-hours."]}}